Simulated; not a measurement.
{"formula": "Ba4YSbO8", "space_group": "Cmmm", "property": "surface energy and band edges", "of": {"face": "(1 0 1)", "termination": "O, with Ba4YSbO6 at 0.12 Å beneath it as cut"}, "method": {"name": "r²SCAN on a slab, with HSE06 for the band edges that are marked so", "program": "dft", "known_error": "In our tests on ten faces, ionisation energies were on average 0.4 eV off in HSE06 and 0.8 in r²SCAN, and up to 1.1 and 1.7 too low (MgO), and seven faces' affinities 0.3 and 0.4 eV off on average, and up to 0.9 and 1.2; the surface energy is untested."}, "notes": ["The band edges are the crystal's own, and leave out the face's states in the gap.", "The cut breaks 21.1 Ba–O (2.89 to 2.99 Å), 1.8 Sb–O (1.98 Å) and 1.8 Y–O (2.22 Å) bonds per nm², for the two new faces together.", "The slab is bare and stoichiometric. A learned potential (PET-OMat) chose its cut and starting positions, from which r²SCAN relaxed it, with its middle held. A reconstruction may have been missed.", "The values leave out spin–orbit coupling.", "The remaining notes are on the crystal's structure and ground state.", "The gap in r²SCAN is typically 20 to 30% too narrow, by our tests."], "caution": "Some of these results are doubtful; see the notes after them.", "structure": {"cell": {"a": 5.933, "b": 13.514, "c": 5.962}, "sites": [["Ba", "4i", 0, 0.3528, 0], ["Ba", "4j", 0, 0.1482, 0.5], ["Y", "2a", 0, 0, 0], ["Sb", "2c", 0.5, 0, 0.5], ["O", "4i", 0, 0.1661, 0], ["O", "4j", 0, 0.3495, 0.5], ["O", "8o", 0.2616, 0, 0.2672]], "relaxed_in": "r²SCAN", "starting_structure": "a guess, made by putting other elements into another crystal's structure, and relaxing or resizing it with learned potentials", "slab": {"atoms": 112, "thickness_A": 16.8, "surface_cell": {"a": 8.41, "b": 13.51, "gamma": 90.0}}}, "values": {"surface_energy_J_per_m2": 0.93, "ionisation_energy_eV": 3.99, "electron_affinity_eV": 0.36, "ionisation_energy_hse06_eV": 4.7, "electron_affinity_hse06_eV": 0.01, "gap_at_face_eV": 2.58, "empty_surface_states_below_conduction_bottom_eV": 1.05, "tensile_surface_stress_averaged_over_directions_N_per_m": 1.3, "outer_atoms_move_out_from_slab_middle_A": {"O": 0.04}}, "ground_state": {"method": "r²SCAN", "program": "dft", "energy_above_hull_meV_per_atom": 0, "magnetic_order": "none"}, "notes_on_the_results": {"notes": ["The lowest of the face's empty states lies only 1.41 eV under the vacuum level, and so may reach well outside the face."]}, "run_times": {"this_property": ["The learned potential PET-OMat, first guess at the structure, which DFT may not use (14 atoms): 9 s on 4 vCPUs (Intel Xeon).", "The learned potential PET-OMat, screening and relaxations of candidate slabs, 3 runs (at most 128 atoms): from 61 s (1 face) to 10 min (14 faces) on 16 vCPUs, summing to 13 min.", "r²SCAN relaxation in a fixed cell, 6 runs (cell with vacuum): from 8 s (28 atoms, 9 k-points, 5 steps) to 2.0 min (112 atoms, 4 k-points, 7 steps) on 16 vCPUs, summing to 4.0 min.", "r²SCAN single point, 5 runs: from 11 s (14 atoms, 4×4×4 k-mesh) to 38 s (28 atoms, 16 k-points, cell with vacuum) on 4 vCPUs (Intel Xeon), summing to 98 s.", "r²SCAN single point, 7 runs (cell with vacuum): from 12 s (42 atoms, 9 k-points) to 46 s (112 atoms, 6 k-points) on 16 vCPUs, summing to 2.8 min.", "r²SCAN single point with band energies, 3 runs (cell with vacuum): from 30 s (42 atoms, 16 k-points, bands at 28 k-points) to 96 s (70 atoms, 9 k-points, bands at 20 k-points) on 16 vCPUs, summing to 3.4 min.", "r²SCAN single point with band energies (14 atoms, 36 k-points, bands at 1 k-point): 9 s on 4 vCPUs (Intel Xeon).", "HSE06 single point with band energies (14 atoms, 36 k-points, bands at 1 k-point): 8 s on 16 vCPUs (AMD EPYC).", "HSE06 single point, 3 runs (cell with vacuum): from 18 s (28 atoms, 9 k-points) to 1.9 min (70 atoms, 2 k-points) on 16 vCPUs, summing to 3.7 min.", "Together these used 7.3 vCPU-hours.", "These runs were for 3 cuts of its faces together."]}}